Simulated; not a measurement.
{"formula": "Mg4Rh", "space_group": "Pbam", "property": "Bader charges", "method": {"name": "r²SCAN, with Bader's analysis of the density", "program": "our DFT code", "known_error": "In our tests on over 100 crystals, our DFT code's and VASP's mean charges of an element differed by 0.01 e in the median, and by about 0.3 e at most, in perchlorates, where our DFT code's match a calculation with all the electrons."}, "notes": ["Sites are numbered by element in the order of the structure's list, and are given only where an element's atoms differ by 0.05 e or more.", "A Bader charge is not an oxidation state: in a salt it's usually smaller, and in an alloy it also counts how the atoms share the space.", "Our own script averages the atoms' charges, and gives any maximum of the density on a bond between two like atoms of a non-metal or metalloid to those atoms.", "Electrons between the atoms, as in an electride, count as an atom's unless the density has a maximum there.", "The remaining notes are on the crystal's structure and ground state.", "Another structure of this formula, one from Alexandria in space group I4/m, lies 95 meV per atom below the crystal."], "structure": {"cell": {"a": 5.496, "b": 7.928, "c": 4.617}, "sites": [["Mg", "4g", 0.0882, 0.3268, 0], ["Mg", "4h", 0.2288, 0.0809, 0.5], ["Rh", "2a", 0, 0, 0]], "relaxed_in": "r²SCAN", "starting_structure": "a calculated one from the Alexandria database"}, "values": {"mean_charges_e": {"Mg": 1.25, "Rh": -5.01}, "charges_of_unlike_sites_e": {"Mg1": 1.34, "Mg2": 1.16}, "mean_basin_volumes_Å3": {"Mg": 10.0, "Rh": 60.4}}, "ground_state": {"method": "r²SCAN", "program": "our DFT code", "energy_above_hull_meV_per_atom": 105, "magnetic_order": "none"}, "run_times": {"this_property": ["Our DFT code, r²SCAN single point with Bader charges (10 atoms, 450 k-points): 56 s on 4 vCPUs (Intel Xeon)."]}}